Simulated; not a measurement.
{"formula": "La2MgSnO6", "space_group": "R-3", "property": "Seebeck coefficient against doping and temperature", "of": {"carriers": "holes"}, "method": {"name": "Boltzmann equation at a constant relaxation time, on r²SCAN's bands with spin–orbit coupling", "program": "The DFT code and BoltzTraP2 26.3.1", "known_error": "In our only tests with gaps over 1 eV in r²SCAN, on three oxides and TiCoSb, whose gaps reach 2.2 eV, it fell short of all 14 measured coefficients, typically by a third."}, "notes": ["BoltzTraP2 interpolated the bands from 326 k-points that symmetry leaves distinct, and misses further points near the edges by about 2 meV.", "Each mass is that of one parabolic band with as many holes and the same conductivity or Seebeck coefficient.", "The values without an axis are for grains of all orientations side by side.", "While one sign of carrier conducts, the coefficient depends on how the relaxation time changes with energy, and not on its length. The second set of values has scattering in proportion to the density of states, which in doped crystals missed measurements by more, nearly always falling short, and sometimes had the wrong sign.", "Doping only moves the Fermi level in the static crystal's bands, which is crude at 10²¹ per cm³. Phonon drag and polarons are left out, and whether the crystal can be so doped or so heated isn't calculated.", "The remaining notes are on the crystal's structure and ground state.", "The gap in r²SCAN is typically 20 to 30% too narrow, by our tests."], "caution": "Some of these results are doubtful; see the notes after them.", "structure": {"cell": {"a": 5.707, "c": 13.712}, "sites": [["La", "6c", 0, 0, 0.2501], ["Mg", "3a", 0, 0, 0], ["Sn", "3b", 0, 0, 0.5], ["O", "18f", 0.0026, 0.419, 0.2504]], "relaxed_in": "r²SCAN", "starting_structure": "a calculated one from the Alexandria database"}, "values": {"net_doping_per_cm3": [1e+18, 1e+19, 1e+20, 1e+21], "seebeck_coefficient_microvolt_per_K": {"300 K": [764, 565, 368, 173], "600 K": [822, 624, 425, 227], "900 K": [858, 660, 462, 264]}, "seebeck_coefficient_with_scattering_by_density_of_states_microvolt_per_K": {"300 K": [712, 514, 319, 141], "600 K": [795, 596, 398, 204], "900 K": [837, 639, 440, 244]}, "seebeck_coefficient_by_axis_microvolt_per_K": {"a": {"300 K": [764, 566, 368, 176], "600 K": [829, 631, 432, 235], "900 K": [866, 667, 469, 271]}, "c": {"300 K": [763, 565, 367, 170], "600 K": [814, 616, 418, 218], "900 K": [850, 652, 453, 255]}}, "conductivity_over_relaxation_time_1e18_per_ohm_m_s": {"300 K": [0.014, 0.14, 1.4, 13], "600 K": [0.011, 0.11, 1.1, 10], "900 K": [0.0089, 0.089, 0.89, 8.5]}, "conductivity_over_relaxation_time_by_axis_1e18_per_ohm_m_s": {"a": {"300 K": [0.011, 0.11, 1.1, 10], "600 K": [0.0087, 0.086, 0.86, 8.3], "900 K": [0.0073, 0.073, 0.73, 7.1]}, "c": {"300 K": [0.02, 0.2, 2.0, 19], "600 K": [0.015, 0.15, 1.5, 14], "900 K": [0.012, 0.12, 1.2, 11]}}, "fermi_level_below_the_valence_band_top_eV": {"300 K": [-0.16, -0.1, -0.04, 0.03], "600 K": [-0.39, -0.27, -0.15, -0.02], "900 K": [-0.63, -0.45, -0.27, -0.08]}, "conductivity_mass_in_electron_masses": {"300 K": [2.1, 2.1, 2.1, 2.1], "600 K": [2.6, 2.6, 2.6, 2.7], "900 K": [3.2, 3.2, 3.2, 3.3]}, "seebeck_mass_in_electron_masses": {"300 K": [8.1, 8.1, 8.1, 7.6], "600 K": [6.4, 6.4, 6.3, 6.1], "900 K": [5.6, 5.6, 5.6, 5.5]}, "highest_power_factor_over_relaxation_time_1e10_W_per_m_K2_s": {"300 K": 40, "600 K": 53, "900 K": 60}, "doping_at_that_power_factor_per_cm3": {"300 K": 1e+21, "600 K": 1e+21, "900 K": 1e+21}, "seebeck_coefficient_at_that_power_factor_microvolt_per_K": {"300 K": 173, "600 K": 227, "900 K": 264}, "gap_of_these_bands_eV": 4.99}, "ground_state": {"method": "r²SCAN", "program": "dft", "energy_above_hull_meV_per_atom": 15, "magnetic_order": "none"}, "notes_on_the_results": {"notes": ["The bands have a gap of 4.99 eV, against a gap of 4.99 eV without spin–orbit coupling. r²SCAN puts empty f bands too low and filled ones too high, so these results would be unreliable if the narrow f bands of La lay near a band edge, which this calculation doesn't tell.", "Within 0.3 eV of their top, the valence bands have maxima at the zone-boundary point k = (0.5, 0, 0.5) (3 valleys) and at a point near k = (0.4, 0.17, 0.35) (6 valleys, 0.16 eV lower). Here k is in the reciprocal axes of the conventional cell. Valleys with a barrier of under 15 meV between them count as one.", "The highest power factor is sought among the dopings of 10¹⁷ to 10²¹ per cm³ that give the coefficient the carriers' own sign, and leave the Fermi level within 0.5 eV of the gap. At 300, 600 and 900 K it is still rising at one of those limits.", "The remaining notes are on the crystal's structure and ground state.", "The crystal lies 15 meV per atom above another structure of this formula, one from the Materials Project in space group P2_1/c."]}, "run_times": {"this_property": ["r²SCAN+SOC single point with band energies, 3 runs (10 atoms, 4×4×4 k-mesh): from 8 s (bands at 14 k-points) to 21 s (bands at 292 k-points) on 16 vCPUs (Intel Xeon), summing to 40 s.", "BoltzTraP2, band interpolation and Boltzmann transport (10 atoms, 20 bands, 326 irreducible k-points): 14 s on 4 vCPUs (AMD EPYC).", "BoltzTraP2, band interpolation and search for valleys (10 atoms, 20 bands, 326 irreducible k-points): 5 s on 4 vCPUs (AMD EPYC).", "Together these used 12 vCPU-minutes."]}}